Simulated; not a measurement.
{"material": "amorphous Zn₀.₇Zr₀.₃O₀.₇₉N₀.₃₄ on GaN", "family": "amorphous insulators on GaN and silicon carbide", "design": {"channel": "GaN", "host": "Zn", "guest": "Zr", "share": 0.3, "nitrogen": 0.3}, "what": "one cell of amorphous Zn₀.₇Zr₀.₃O₀.₇₉N₀.₃₄", "formula": "Zn42Zr18N20O48", "method": "Quenched from the melt with the learned potential PET-MAD, which also gave the vibrations, and relaxed with its cell in r²SCAN (our DFT code). The gap with vibrations is from one snapshot, so its difference from the gap at rest is noisy. A gap is at Γ. It passes over one filled level for every 20 anions, and up to as many empty ones that are spread over fewer than ten atoms. The optical permittivity is from r²SCAN in VASP.", "check_against_measurements": {"summary": "Barriers for holes were compared with 18 photoemission values from three groups, mostly of simple oxides on GaN. A change of insulator within one group's values was 0.63 eV off, against 1.03 eV for predicting no change, but among the metal oxides alone it was hardly better than predicting no change. Barriers for electrons failed the same check (1.6 eV off, no better than no change), and oxynitrides, the interface's own dipole and the other properties are unchecked.", "properties": {"barrier for holes": {"bar": "missed, with an error in a change of 0.63 eV, where 0.5 was allowed and predicting no change gives 1.03", "least_change_taken_as_resolved": "0.65 eV"}}, "failed": {"barrier for electrons": "an error in a change of 1.63 eV, against a bar of 0.50 and 1.60 for predicting no change"}}, "known_limit": "Against 12 measured cases on GaN and SiC, ten of this method's conduction edges were within about 0.8 eV, as often high as low. MgO's was about 3 eV too low, and that of an oxide of Al and Ti 1.5 eV too high. So a change in the barrier for electrons between insulators was no better than predicting none.", "caveats": ["By our own rule, a cell is partly crystallised if its cations' strongest Bragg peak is over half a perfect crystal's. Glassy ones have 0.15 to 0.4 of it, and some lie between.", "The hybrid's gaps of these glasses can miss those of real films by about 2 eV either way. Silica's is 9.9 eV against a measured 8.9 (Afanas'ev and Stesmans, 2000), and MgO's barriers on GaN are 2.3 eV for holes and 0.1 for electrons, against a measured 1.2 and 2.8 (Supardan and colleagues, 2019)."], "quench_ps": 14.7, "partly_crystallised": false, "density_g_cm3": 4.981, "optical_permittivity_zz": 4.664, "gap_ev": {"r2scan": 1.936, "hse06": 2.85, "dielectric_dependent_pbe0": 3.292, "dielectric_dependent_pbe0_with_vibrations": 3.121}, "cations": {"Zn": {"anions_around": 3.405, "median_bond_angstrom": 1.972}, "Zr": {"anions_around": 5.778, "median_bond_angstrom": 2.132}}, "largest_force_left_ev_angstrom": 0.041, "structure_from_learned_potential": {"lattice_angstrom": [[12.234, 0.0, 0.0], [0.0, 12.234, 0.0], [0.0, 0.0, 12.234]], "sites_fractional": [["Zn", 0.5308, 0.0622, 0.0984], ["O", 0.2045, 0.0505, 0.6297], ["N", 0.4143, 0.3482, 0.9598], ["Zn", 0.2466, 0.875, 0.852], ["N", 0.284, 0.2884, 0.4899], ["Zn", 0.3412, 0.0576, 0.7198], ["Zr", 0.264, 0.6458, 0.7147], ["Zr", 0.9525, 0.938, 0.8587], ["N", 0.1561, 0.8646, 0.4728], ["O", 0.7666, 0.4119, 0.6637], ["O", 0.8351, 0.1906, 0.7257], ["N", 0.4956, 0.9776, 0.7064], ["O", 0.8245, 0.2297, 0.9914], ["N", 0.4378, 0.6939, 0.584], ["O", 0.8914, 0.6479, 0.8548], ["O", 0.8338, 0.8561, 0.782], ["O", 0.9818, 0.8822, 0.0291], ["Zn", 0.635, 0.3926, 0.58], ["Zr", 0.6597, 0.2026, 0.4084], ["Zn", 0.3422, 0.321, 0.3438], ["Zn", 0.0171, 0.5423, 0.1663], ["Zn", 0.0673, 0.2521, 0.9219], ["O", 0.6577, 0.8206, 0.5515], ["Zr", 0.6006, 0.9852, 0.5643], ["Zn", 0.609, 0.7433, 0.2033], ["Zn", 0.9417, 0.1175, 0.0291], ["Zr", 0.1161, 0.8366, 0.1186], ["Zr", 0.0028, 0.9005, 0.3995], ["Zn", 0.8214, 0.9015, 0.0703], ["O", 0.8906, 0.9862, 0.3008], ["Zr", 0.3139, 0.3704, 0.1001], ["Zn", 0.1082, 0.2808, 0.171], ["Zn", 0.1817, 0.5182, 0.3349], ["Zn", 0.2804, 0.3036, 0.8879], ["N", 0.8705, 0.5644, 0.1369], ["N", 0.0328, 0.2181, 0.6201], ["Zr", 0.8923, 0.0971, 0.6009], ["N", 0.0963, 0.4294, 0.2416], ["Zn", 0.5133, 0.5919, 0.6847], ["O", 0.5825, 0.59, 0.242], ["O", 0.4918, 0.4318, 0.6292], ["O", 0.265, 0.524, 0.5961], ["Zn", 0.3468, 0.6144, 0.4871], ["N", 0.4382, 0.9751, 0.4902], ["Zn", 0.5173, 0.9873, 0.8563], ["Zr", 0.3741, 0.8756, 0.0871], ["N", 0.5899, 0.1594, 0.5564], ["Zr", 0.801, 0.8156, 0.6295], ["Zn", 0.823, 0.6955, 0.1805], ["Zn", 0.8543, 0.5836, 0.9894], ["O", 0.0108, 0.0557, 0.4614], ["N", 0.5838, 0.2027, 0.0949], ["O", 0.5024, 0.947, 0.9993], ["Zr", 0.4125, 0.1518, 0.4893], ["Zn", 0.5699, 0.4574, 0.3219], ["Zn", 0.5081, 0.2651, 0.2127], ["O", 0.9819, 0.4991, 0.6996], ["Zn", 0.4185, 0.8447, 0.648], ["Zn", 0.1035, 0.4542, 0.805], ["N", 0.1641, 0.5943, 0.8405], ["O", 0.1166, 0.667, 0.1047], ["O", 0.8448, 0.6509, 0.6105], ["O", 0.2703, 0.8097, 0.2102], ["Zr", 0.9252, 0.3441, 0.6604], ["Zn", 0.8473, 0.361, 0.9187], ["O", 0.7596, 0.4799, 0.9017], ["O", 0.2123, 0.9905, 0.1104], ["N", 0.4928, 0.1983, 0.3559], ["Zr", 0.1426, 0.176, 0.4934], ["Zn", 0.7625, 0.1406, 0.8632], ["Zn", 0.4587, 0.5562, 0.1573], ["Zr", 0.9901, 0.593, 0.5595], ["O", 0.653, 0.6351, 0.7327], ["O", 0.6021, 0.1528, 0.8506], ["O", 0.05, 0.2424, 0.3738], ["Zr", 0.3347, 0.3699, 0.6299], ["Zn", 0.5507, 0.1725, 0.7064], ["O", 0.0797, 0.84, 0.8254], ["O", 0.2249, 0.353, 0.754], ["Zn", 0.0137, 0.399, 0.3735], ["O", 0.9924, 0.1677, 0.169], ["Zn", 0.535, 0.2529, 0.9538], ["O", 0.773, 0.2059, 0.2674], ["O", 0.6493, 0.3726, 0.424], ["Zn", 0.2584, 0.6398, 0.181], ["Zr", 0.9194, 0.1474, 0.3226], ["O", 0.8265, 0.0151, 0.9602], ["O", 0.0491, 0.8169, 0.2652], ["Zn", 0.2801, 0.0828, 0.2338], ["N", 0.434, 0.4046, 0.2387], ["Zn", 0.403, 0.5022, 0.9217], ["O", 0.7687, 0.9865, 0.6082], ["N", 0.1766, 0.3095, 0.0143], ["Zn", 0.4987, 0.9703, 0.3401], ["O", 0.9945, 0.9843, 0.6907], ["O", 0.9803, 0.3467, 0.8327], ["Zn", 0.0358, 0.6836, 0.8218], ["Zr", 0.7858, 0.559, 0.754], ["O", 0.4233, 0.9984, 0.2028], ["N", 0.0487, 0.0952, 0.8955], ["O", 0.9296, 0.8297, 0.5232], ["O", 0.5315, 0.8066, 0.3383], ["N", 0.2901, 0.6319, 0.344], ["O", 0.6521, 0.0181, 0.3858], ["O", 0.8274, 0.1807, 0.4709], ["O", 0.3963, 0.2087, 0.6678], ["Zn", 0.5398, 0.7469, 0.4816], ["Zn", 0.7399, 0.9305, 0.2975], ["O", 0.0671, 0.6112, 0.4161], ["Zn", 0.735, 0.2199, 0.1188], ["Zn", 0.3987, 0.7408, 0.2935], ["O", 0.3974, 0.5895, 0.7993], ["Zn", 0.1682, 0.7354, 0.3833], ["O", 0.2539, 0.8033, 0.9914], ["N", 0.7439, 0.8259, 0.1823], ["N", 0.2717, 0.8202, 0.7071], ["Zn", 0.2884, 0.9415, 0.4672], ["O", 0.094, 0.6981, 0.6438], ["O", 0.9544, 0.4304, 0.5094], ["Zr", 0.123, 0.8691, 0.6415], ["N", 0.3269, 0.5456, 0.0674], ["Zn", 0.0916, 0.1203, 0.7361], ["Zn", 0.1849, 0.0641, 0.9738], ["O", 0.2574, 0.0853, 0.3947], ["O", 0.3008, 0.0256, 0.8726], ["Zn", 0.2193, 0.6321, 0.978], ["O", 0.2711, 0.2409, 0.2117], ["O", 0.4648, 0.7503, 0.1308]]}, "structure_after_r2scan": {"lattice_angstrom": [[12.046, -0.225, 0.117], [-0.225, 12.285, 0.003], [0.117, 0.003, 12.252]], "sites_fractional": [["Zn", 0.5338, 0.0667, 0.0952], ["O", 0.2069, 0.0449, 0.6316], ["N", 0.4243, 0.3576, 0.9547], ["Zn", 0.2512, 0.8728, 0.8553], ["N", 0.2905, 0.2876, 0.4902], ["Zn", 0.3426, 0.0594, 0.7224], ["Zr", 0.2734, 0.6486, 0.7122], ["Zr", 0.9491, 0.9314, 0.8582], ["N", 0.1478, 0.8599, 0.4759], ["O", 0.7642, 0.4037, 0.6636], ["O", 0.8357, 0.1855, 0.725], ["N", 0.4982, 0.9866, 0.7077], ["O", 0.8295, 0.2294, 0.9913], ["N", 0.4339, 0.6952, 0.581], ["O", 0.8912, 0.6434, 0.8504], ["O", 0.8308, 0.8469, 0.7845], ["O", 0.9796, 0.8755, 0.0273], ["Zn", 0.6299, 0.3694, 0.5814], ["Zr", 0.6673, 0.2084, 0.4049], ["Zn", 0.3374, 0.3237, 0.3422], ["Zn", 0.0056, 0.5377, 0.1666], ["Zn", 0.0724, 0.2498, 0.9204], ["O", 0.6487, 0.8298, 0.5456], ["Zr", 0.6071, 0.9939, 0.5668], ["Zn", 0.603, 0.7516, 0.2018], ["Zn", 0.9435, 0.1162, 0.0274], ["Zr", 0.1103, 0.8314, 0.1205], ["Zr", 0.9938, 0.8953, 0.402], ["Zn", 0.8222, 0.9017, 0.075], ["O", 0.8923, 0.9837, 0.2974], ["Zr", 0.3221, 0.371, 0.0956], ["Zn", 0.1085, 0.284, 0.1668], ["Zn", 0.1766, 0.5182, 0.3268], ["Zn", 0.2888, 0.3103, 0.8843], ["N", 0.8572, 0.5584, 0.1333], ["N", 0.035, 0.2116, 0.6209], ["Zr", 0.8925, 0.086, 0.6009], ["N", 0.085, 0.4272, 0.2401], ["Zn", 0.523, 0.6006, 0.6756], ["O", 0.5799, 0.5999, 0.2529], ["O", 0.4946, 0.4387, 0.6269], ["O", 0.2624, 0.5211, 0.5981], ["Zn", 0.3443, 0.6084, 0.4838], ["N", 0.435, 0.9792, 0.4946], ["Zn", 0.5157, 0.9894, 0.8579], ["Zr", 0.3731, 0.8784, 0.0885], ["N", 0.5925, 0.1741, 0.5583], ["Zr", 0.7793, 0.7971, 0.638], ["Zn", 0.8177, 0.6919, 0.1793], ["Zn", 0.8478, 0.5832, 0.9855], ["O", 0.0108, 0.0521, 0.4611], ["N", 0.586, 0.2099, 0.0947], ["O", 0.5078, 0.9468, 0.001], ["Zr", 0.4158, 0.1555, 0.4912], ["Zn", 0.5748, 0.4618, 0.3238], ["Zn", 0.5093, 0.2674, 0.2154], ["O", 0.9712, 0.4953, 0.7064], ["Zn", 0.4178, 0.8563, 0.6352], ["Zn", 0.1021, 0.4546, 0.8079], ["N", 0.1688, 0.5939, 0.8389], ["O", 0.1126, 0.6622, 0.1058], ["O", 0.856, 0.6479, 0.605], ["O", 0.2643, 0.8105, 0.214], ["Zr", 0.9241, 0.3335, 0.6653], ["Zn", 0.8433, 0.3619, 0.9178], ["O", 0.7519, 0.4751, 0.8934], ["O", 0.2093, 0.9867, 0.1107], ["N", 0.499, 0.1908, 0.3536], ["Zr", 0.1432, 0.1746, 0.4918], ["Zn", 0.7643, 0.1368, 0.8656], ["Zn", 0.4575, 0.5587, 0.166], ["Zr", 0.9988, 0.5845, 0.562], ["O", 0.6725, 0.6551, 0.7114], ["O", 0.6041, 0.1551, 0.8542], ["O", 0.0566, 0.2401, 0.3729], ["Zr", 0.3365, 0.3712, 0.6315], ["Zn", 0.551, 0.171, 0.7109], ["O", 0.0809, 0.8395, 0.824], ["O", 0.2223, 0.3527, 0.7555], ["Zn", 0.0085, 0.3925, 0.375], ["O", 0.9953, 0.1638, 0.1668], ["Zn", 0.5424, 0.2612, 0.9531], ["O", 0.7819, 0.2095, 0.2678], ["O", 0.6535, 0.3743, 0.4201], ["Zn", 0.2585, 0.6427, 0.1778], ["Zr", 0.9239, 0.1426, 0.3221], ["O", 0.8268, 0.0123, 0.9612], ["O", 0.0401, 0.8107, 0.2668], ["Zn", 0.2774, 0.0849, 0.2313], ["N", 0.4373, 0.4058, 0.2395], ["Zn", 0.4108, 0.5128, 0.923], ["O", 0.7596, 0.9849, 0.6332], ["N", 0.1819, 0.3125, 0.0122], ["Zn", 0.4968, 0.9865, 0.3411], ["O", 0.9943, 0.9804, 0.6923], ["O", 0.9813, 0.3416, 0.8353], ["Zn", 0.0406, 0.6818, 0.8184], ["Zr", 0.7917, 0.5517, 0.7466], ["O", 0.4204, 0.0033, 0.2015], ["N", 0.0523, 0.0923, 0.8953], ["O", 0.8959, 0.8404, 0.5167], ["O", 0.5275, 0.8218, 0.3343], ["N", 0.2882, 0.632, 0.3421], ["O", 0.6563, 0.0222, 0.391], ["O", 0.8301, 0.1731, 0.4722], ["O", 0.3955, 0.2135, 0.6729], ["Zn", 0.5317, 0.7544, 0.4726], ["Zn", 0.7372, 0.9256, 0.305], ["O", 0.0629, 0.6072, 0.4126], ["Zn", 0.7398, 0.2222, 0.1213], ["Zn", 0.393, 0.7505, 0.2953], ["O", 0.4078, 0.5963, 0.7973], ["Zn", 0.1643, 0.7354, 0.3807], ["O", 0.253, 0.8017, 0.9943], ["N", 0.7461, 0.8238, 0.1881], ["N", 0.2768, 0.8219, 0.7092], ["Zn", 0.2821, 0.9445, 0.4649], ["O", 0.0983, 0.6958, 0.6445], ["O", 0.9623, 0.4196, 0.5163], ["Zr", 0.1281, 0.872, 0.6466], ["N", 0.329, 0.5461, 0.0685], ["Zn", 0.0929, 0.1195, 0.7372], ["Zn", 0.1857, 0.0594, 0.9739], ["O", 0.2569, 0.0854, 0.3934], ["O", 0.3088, 0.0243, 0.8772], ["Zn", 0.2187, 0.6276, 0.979], ["O", 0.2711, 0.2425, 0.2103], ["O", 0.4588, 0.7513, 0.1317]]}, "run_times": ["r²SCAN and HSE06 on the channel's crystal in our DFT code (4 atoms): 11 s on 16 vCPUs (Intel Xeon).", "melt, quench and vibrations of the glass with PET-MAD, 6 runs (128 atoms): 3,413 to 4,188 s each on 4 vCPUs (AMD EPYC).", "r²SCAN relaxation of the glass in our DFT code, 6 runs (128 atoms): 223 to 521 s each on 16 vCPUs (AMD EPYC).", "levels of the glass in our DFT code, once with HSE06 and twice with dielectric-dependent PBE0, 6 runs (128 atoms): 466 to 621 s each on 16 vCPUs (AMD EPYC).", "melt and quench of the insulator on the channel with PET-MAD, 10 runs (310 atoms): 1,434 to 2,290 s each on 16 vCPUs (AMD EPYC).", "r²SCAN relaxation of the stack in our DFT code, 10 runs (400 atoms): 517 to 1,335 s each on 16 vCPUs (AMD EPYC, Intel Xeon)."]}